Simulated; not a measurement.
{"formula": "SrCrN3", "space_group": "Cmcm", "property": "Bader charges", "method": {"name": "r²SCAN, with Bader's analysis of the density", "program": "our DFT code", "known_error": "In our tests on over 100 crystals, our DFT code's and VASP's mean charges of an element differed by 0.01 e in the median, and by about 0.3 e at most, in perchlorates, where our DFT code's match a calculation with all the electrons."}, "notes": ["Sites are numbered by element in the order of the structure's list, and are given only where an element's atoms differ by 0.05 e or more.", "A Bader charge is not an oxidation state: in a salt it's usually smaller, and in an alloy it also counts how the atoms share the space.", "Our own script averages the atoms' charges, and gives any maximum of the density on a bond between two like atoms of a non-metal or metalloid to those atoms.", "Electrons between the atoms, as in an electride, count as an atom's unless the density has a maximum there.", "The remaining notes are on the crystal's structure and ground state.", "r²SCAN can give a metal moments that are too large, or that the real one lacks, and can choose the wrong order."], "caution": "The crystal's structure or ground state is in some doubt; see the notes after the results.", "values": {"mean_charges_e": {"Sr": 1.57, "Cr": 1.56, "N": -1.04}, "charges_of_unlike_sites_e": {"N1": -1.47, "N2": -0.83}, "mean_basin_volumes_Å3": {"Sr": 17.8, "Cr": 9.1, "N": 14.2}}, "structure": {"cell": {"a": 4.141, "b": 12.067, "c": 5.58}, "sites": [["Sr", "4c", 0, 0.3681, 0.25], ["Cr", "4c", 0, 0.0907, 0.25], ["N", "4a", 0, 0, 0], ["N", "8g", 0.1557, 0.6828, 0.25]], "relaxed_in": "r²SCAN", "starting_structure": "a calculated one from the Open Quantum Materials Database"}, "ground_state": {"method": "r²SCAN", "program": "our DFT code", "energy_above_hull_meV_per_atom": 123, "magnetic_order": "ferromagnetic", "kind_of_order_is_decided_in_this_method": false}, "notes_on_the_results": {"notes": ["The remaining notes are on the crystal's structure and ground state.", "The magnetic order is undecided, since the lowest states are too close to rank with confidence.", "The ground state's bands, in r²SCAN, touch or overlap only slightly, and that functional can close a real gap."]}, "run_times": {"this_property": ["Our DFT code, r²SCAN single point with Bader charges (10 atoms, 768 k-points, spin-polarised): 28 s on 16 vCPUs (AMD EPYC)."]}}